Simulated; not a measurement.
{"material": "Fm-3m Pt(111) on Pm-3m HfIr₃(111)", "family": "joints between two conductors", "design": {"substrate": "HfIr3", "film": "Pt", "fit": 1}, "method": "One abrupt interface between two stoichiometric slabs in vacuum, at 0 K, with the film strained to the substrate. Indices are on the axes of each space group's standard setting. Each crystal was relaxed beforehand in r²SCAN+rVV10 in VASP. The learned potential PET-MAD ranked its faces and endings, and with D3 chose the arrangement, and but for magnetic metals and some other magnets set the film's thinning and inner displacements and each slab's far face, which DFT holds as they are. r²SCAN+rVV10 in our DFT code (PAW, 480 eV, dipole correction) relaxed up to 6 Å on each side of the interface, and the same atoms of each slab alone, for up to three pairs of endings. The values are those of the pair with the highest work of separation less the cost of its two cuts, which is the potential's less what the bare slabs gain in DFT.", "check_against_measurements": {"summary": "The works were compared with published values for 30 pairs. The 6 pairs of solid elements, whose values rest on estimated surface energies, were 0.27 J/m² off (root mean square), but the 24 of a metal on a carbide, nitride or boride, mostly measured as liquid drops and then raised by 28% (the median by which the solid metals' calculated surface energies exceed their liquids' measured surface tensions), were 1.3 J/m² too high on average, and their differences hardly beat predicting none (1.15 against 1.26 J/m²). The work functions of 41 faces, nearly all of elements, were 0.31 eV off, and 0.11 eV too low on average. Works between other compounds, and the distance, are unchecked. About a fifth of the library was added after this comparison: most of its magnets, ordered alloys and semimetals, every crystal of over 24 atoms, and those with Pr, Nd or a noble gas.", "properties": {"work of separation": {"bar": "missed, with an error in a change of 1.18 J/m², against a bar of 0.45 and 1.44 for predicting no change", "least_change_taken_as_resolved": "1.45 J/m²"}, "contact potential": {"bar": "missed, with an error in a change of 0.41 eV, against a bar of 0.30 and 0.82 for predicting no change", "least_change_taken_as_resolved": "0.45 eV"}}}, "warnings": ["Nothing tests how far the two crystals would react in time, or whether this interface could be grown. Other faces, endings or oxygen contents can give very different values."], "substrate": {"formula": "HfIr3", "space_group": "Pm-3m", "lattice_lengths_A": [3.926, 3.926, 3.926], "face": "(111)", "cells_in_the_ending": 1, "outer_planes_before_relaxing": "HfIr₃, HfIr₃ at 2.3 Å", "on_the_relaxed_bare_face": "each element's outermost atom lies at a depth of 0.0 Å for Hf and 0.1 Å for Ir", "bare_work_function_eV": 4.92}, "film": {"formula": "Pt", "space_group": "Fm-3m", "lattice_lengths_A": [3.935, 3.935, 3.935], "face": "(111)", "cells_in_the_ending": 1, "outer_planes_before_relaxing": "Pt, Pt at 2.3 Å", "note": "The lattice lengths are the unstrained crystal's, and the bare levels the strained film's.", "bare_work_function_eV": 5.86}, "fit": "4 cells of Pt(111) on 1 of HfIr₃(111), with [01-1] along [10-1], in 26.7 Å² and 48 atoms; the film is strained by −0.2% and −0.2% in the plane and +0.5% along its normal", "values": {"work_of_separation_J_per_m2": 5.24, "shortest_distance_across_A": 2.72, "contact_potential_eV": 0.94}, "standard_errors": {}, "definitions": {"work_of_separation_J_per_m2": "The energy to part the interface into two relaxed slabs, with the film still strained.", "shortest_distance_across_A": "The shortest distance between an atom of the substrate and one of the film.", "contact_potential_eV": "The film's work function less the substrate's, on the bare faces that join."}, "search": ["the learned potential PET-MAD, with D3's dispersion, relaxed 32 placings, and has a work of separation of 5.38 J/m² for this one", "HfIr₃ ends, before relaxing and in one cell of its face, in HfIr₃, HfIr₃ at 2.3 Å"], "other_endings": [], "bonding": "shortest distance across 2.72 Å (Pt–Ir, the film's atom first); contacts within 1.17 times their covalent radii and 0.7 Å of both atoms' shortest: Pt–Ir 33.7 per nm² at 2.72–2.76 Å, Pt–Hf 11.2 per nm² at 2.79–2.80 Å", "structure": {"cell_A": [[5.552, 0.0, 0.0], [-2.776, 4.808, 0.0], [0.0, 0.0, 38.4]], "symbols": "Hf Ir Ir Ir Hf Ir Ir Ir Hf Ir Ir Ir Hf Ir Ir Ir Hf Ir Ir Ir Hf Ir Ir Ir Pt Pt Pt Pt Pt Pt Pt Pt Pt Pt Pt Pt Pt Pt Pt Pt Pt Pt Pt Pt Pt Pt Pt Pt", "substrate_atoms": 24, "positions_from_the_learned_potential_A": [[2.78, 1.6, 6.77], [-1.39, 4.0, 6.74], [0.0, 1.6, 6.74], [1.38, 4.0, 6.74], [-0.01, 3.21, 8.94], [4.16, 0.8, 8.96], [2.77, 3.2, 8.96], [1.39, 0.81, 8.96], [0.0, -0.0, 11.23], [1.39, 2.4, 11.23], [2.78, -0.0, 11.23], [-1.39, 2.4, 11.23], [2.77, 1.61, 13.49], [-1.39, 4.01, 13.5], [0.0, 1.6, 13.5], [1.39, 4.01, 13.5], [-0.0, 3.21, 15.77], [4.16, 0.8, 15.77], [2.78, 3.21, 15.77], [1.39, 0.8, 15.77], [0.0, 0.0, 17.98], [1.41, 2.39, 18.03], [2.78, 0.02, 18.03], [4.15, 2.39, 18.03], [-1.38, 2.4, 31.66], [-1.37, 4.0, 29.36], [4.18, 0.8, 27.1], [-1.37, 2.4, 24.85], [-1.38, 4.0, 22.53], [2.78, 3.2, 20.27], [2.79, 0.0, 31.66], [2.79, 1.6, 29.36], [0.01, 3.2, 27.1], [0.01, 4.8, 24.85], [2.78, 1.6, 22.63], [1.39, 0.8, 20.27], [1.4, 2.4, 31.66], [1.4, 4.0, 29.36], [1.4, 0.8, 27.1], [1.39, 2.4, 24.85], [1.39, 4.0, 22.53], [0.0, 3.2, 20.23], [0.01, 0.0, 31.66], [0.01, 1.6, 29.36], [2.79, 3.2, 27.1], [-2.77, 4.81, 24.82], [0.0, 1.6, 22.53], [4.16, 0.8, 20.27]], "relaxed_positions_A": [[2.78, 1.6, 6.77], [-1.39, 4.0, 6.74], [0.0, 1.6, 6.74], [1.38, 4.0, 6.74], [-0.01, 3.21, 8.94], [4.16, 0.8, 8.96], [2.77, 3.2, 8.96], [1.39, 0.81, 8.96], [0.0, 0.0, 11.23], [1.39, 2.4, 11.23], [2.78, 0.0, 11.23], [-1.39, 2.4, 11.23], [2.78, 1.6, 13.48], [-1.39, 4.01, 13.51], [0.01, 1.6, 13.5], [1.4, 4.0, 13.5], [0.01, 3.2, 15.75], [4.17, 0.8, 15.77], [2.78, 3.2, 15.77], [1.4, 0.8, 15.77], [0.01, -0.01, 17.98], [1.42, 2.39, 18.02], [2.78, 0.01, 18.02], [4.16, 2.39, 18.02], [-1.44, 2.43, 31.65], [-1.43, 4.03, 29.35], [4.12, 0.83, 27.09], [-1.39, 2.41, 24.84], [-1.37, 4.0, 22.54], [2.78, 3.2, 20.27], [2.73, 0.03, 31.65], [2.73, 1.63, 29.35], [-0.04, 3.23, 27.09], [-0.01, 4.81, 24.84], [2.79, 1.6, 22.6], [1.39, 0.8, 20.27], [1.34, 2.43, 31.65], [1.34, 4.03, 29.35], [1.34, 0.83, 27.09], [1.38, 2.41, 24.84], [1.39, 4.0, 22.53], [0.0, 3.21, 20.21], [-0.05, 0.03, 31.65], [-0.04, 1.63, 29.35], [2.73, 3.23, 27.09], [-2.78, 4.81, 24.81], [0.01, 1.6, 22.53], [4.17, 0.8, 20.27]], "largest_force_eV_per_A": 0.026}, "run_times": ["structure search with the learned potential PET-MAD and D3 (48 atoms): 84 s on 16 vCPUs (AMD EPYC).", "r²SCAN+rVV10 relaxation of a slab in our DFT code, 3 runs (24 to 48 atoms): 26 to 92 s each on 16 vCPUs (AMD EPYC).", "r²SCAN+rVV10 single point of a slab in our DFT code, 3 runs (24 to 48 atoms): 39 to 197 s each on 16 vCPUs (AMD EPYC, Intel Xeon)."]}